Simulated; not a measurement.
{"formula": "PuO2", "space_group": "Fm-3m", "property": "Bader charges", "method": {"name": "r²SCAN+U (U = 1 eV on Pu), with Bader's analysis of the density", "program": "our DFT code", "known_error": "In our tests on over 100 crystals, our DFT code's and VASP's mean charges of an element differed by 0.01 e in the median, and by about 0.3 e at most, in perchlorates, where our DFT code's match a calculation with all the electrons."}, "notes": ["A Bader charge is not an oxidation state: in a salt it's usually smaller, and in an alloy it also counts how the atoms share the space.", "Our own script averages the atoms' charges, and gives any maximum of the density on a bond between two like atoms of a non-metal or metalloid to those atoms.", "The values leave out spin–orbit coupling.", "The remaining notes are on the crystal's structure and ground state.", "With spin–orbit coupling a gap in r²SCAN+U is usually too narrow, so it needn't be nearer the real one than the gap without.", "r²SCAN+U can choose the wrong magnetic order, or give one to a crystal that really has none."], "caution": "The crystal's structure or ground state is in some doubt; see the notes after the results.", "structure": {"cell": {"a": 5.411}, "sites": [["Pu", "4a", 0, 0, 0], ["O", "8c", 0.25, 0.25, 0.25]], "relaxed_in": "r²SCAN+U (U = 1 eV on Pu)", "starting_structure": "a measured one from the Crystallography Open Database"}, "values": {"mean_charges_e": {"Pu": 2.51, "O": -1.26}, "mean_basin_volumes_Å3": {"Pu": 15.2, "O": 12.2}}, "ground_state": {"method": "r²SCAN+U", "program": "our DFT code", "energy_above_hull_meV_per_atom": 0, "magnetic_order": "antiferromagnetic"}, "notes_on_the_results": {"notes": ["The remaining notes are on the crystal's structure and ground state.", "The ground state's moments on plutonium are the spins alone, without the orbital moments that spin–orbit coupling brings. The real moments on plutonium, and their order, may be quite different, or they may vanish.", "An order of the f orbitals strains the crystal by up to 0.8% and shifts atoms by up to 0.03 Å, which is averaged out in the structure that is given."]}, "run_times": {"this_property": ["Our DFT code, r²SCAN+U single point with Bader charges (6 atoms, 512 k-points, spin-polarised): 19 s on 4 vCPUs (AMD EPYC)."]}}